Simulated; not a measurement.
{"formula": "CuNi2Se4", "space_group": "Cmmm", "property": "orbital make-up of the electronic states", "method": {"name": "r²SCAN, with Löwdin's projections of the states", "program": "our DFT code", "known_error": "In our tests on 61 crystals, our DFT code and VASP agreed within 0.05 eV on a centre and 1 point on a share nine times in ten, but another choice of orbitals often changes a share by 10 to 60% of itself, and typically moves a centre by 0.1 eV, or by 0.3 for an early metal's d and 0.7 for a metal's p."}, "notes": ["Our DFT code projects the states on free atoms' orbitals, made orthogonal by Löwdin's method, and our own script averages over energy, so counts and shares are approximate.", "A shell's centre is the mean energy of the middle 80% of its filled states, over all its element's atoms, and its marks are the means around their 10% and 90% points. Its count includes its share of the bonds, so a formally empty shell has one too.", "Energies are from the Fermi level, and states are counted down to −12 eV, or −17 for Se 4p. A shell may have gaps between its marks, so its centre is a mean and needn't be a level. Weight in a distant band can pull a mark far out, and the centre too.", "Densities of states are of both spins, and are converged to about 5%, except beside narrow peaks and in dips. Those at the Fermi level are averaged over about 0.1 eV, so beside a steep edge they take in its tail.", "The rest of the states lies in shells that aren't named, such as most elements' outer s, or in no orbital, as between the atoms. Most metals' empty p shells aren't projected on, so their neighbours' counts and shares take in part of that weight.", "These states are calculated without spin–orbit coupling, which would split Se 4p.", "The remaining notes are on the crystal's structure and ground state.", "Without a U, r²SCAN can turn an insulating sulfide or selenide with moments into a metal, as r²SCAN did GaV₄S₈ in our tests, though most such metals had no gap in HSE06 either."], "caution": "The crystal's structure or ground state is in some doubt; see the notes after the results.", "values": {"filled_shells": {"Cu 3d": {"electrons_per_atom": 9.6, "centre_eV": -2.81, "lower_mark_eV": -4.3, "upper_mark_eV": -1.5}, "Ni 3d": {"electrons_per_atom": 8.6, "centre_eV": -2.67, "lower_mark_eV": -4.4, "upper_mark_eV": -1.4}, "Se 4p": {"electrons_per_atom": 4.5, "centre_eV": -3.82, "lower_mark_eV": -6.2, "upper_mark_eV": -1.0}}, "states_at_the_fermi_level_per_eV_per_atom": 0.37, "mean_states_per_eV_per_atom_in_ranges_from_the_fermi_level": {"−1.5 to 0 eV": 0.54, "−0.3 to 0 eV": 0.38, "0 to 0.3 eV": 0.55, "0 to 1.5 eV": 0.64}, "shares_at_the_fermi_level_percent": {"Se 4p": 56, "Ni 3d": 29, "Cu 3d": 9, "the rest": 6}, "states_at_the_fermi_level_per_eV_per_atom_of_its_element": {"Cu 3d": 0.23, "Ni 3d": 0.38, "Se 4p": 0.36}}, "structure": {"cell": {"a": 6.968, "b": 10.288, "c": 7.105}, "sites": [["Cu", "4i", 0, 0.3594, 0], ["Ni", "4f", 0.25, 0.25, 0.5], ["Ni", "4k", 0, 0, 0.2546], ["Se", "4g", 0.2286, 0, 0], ["Se", "4h", 0.2344, 0, 0.5], ["Se", "8n", 0, 0.2333, 0.2786]], "relaxed_in": "r²SCAN", "starting_structure": "a calculated one, made by putting other elements into a structure from the Materials Project or the Crystallography Open Database and relaxing it with the learned potential PET-OMat"}, "ground_state": {"method": "r²SCAN", "program": "our DFT code", "energy_above_hull_meV_per_atom": 16, "magnetic_order": "antiferromagnetic"}, "notes_on_the_results": {"notes": ["Within 1.5 eV of the Fermi level the density of states, per eV and atom and averaged over about 0.1 eV, is highest (1.18) at the lower end of that range. Within 1.5 eV of the Fermi level it is lowest (0.35) at −0.10 eV.", "The remaining notes are on the crystal's structure and ground state.", "The crystal lies 16 meV per atom above another structure of this formula, one from Alexandria in space group Fd-3m.", "DFT often gives a metal weak moments that the real one lacks, so this one's may not be real."]}, "run_times": {"this_property": ["Our DFT code, r²SCAN single point with density of states (28 atoms, 6×6×6 k-mesh, 12×12×12 k-mesh for the density of states, spin-polarised): 11 min on 16 vCPUs (AMD EPYC)."]}}